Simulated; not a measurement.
{"formula": "CdTe", "space_group": "F-43m", "property": "point defect", "of": {"defect": "Se on Te's site"}, "method": {"name": "HSE06 supercell at one k-point, with the atoms relaxed from where r²SCAN+rVV10 left them after a search in PBEsol, and corrected for its size, with r²SCAN+rVV10's changes of energy in a larger supercell of 128 atoms", "program": "VASP 6.6.1, with our DFT code for the band gap and the permittivities, and pydefect 0.10.1 for the correction", "known_error": "This sort of defect wasn't checked systematically, but donors' levels deeper than 0.1 eV were 0.3 eV from measured ones on average, and anion vacancies' 0.5 eV; those tests had no larger supercell and no relaxation in the hybrid. This method failed a later check on impurities of many sorts, though it would have passed without the cases in Ge. It missed 11 of 52 measured levels, and we allowed at most a fifth. With each missed one put at a band edge, it was off by 17% of the gap on average, and a guess of mid-gap by 24%. That leaves out 54 more, which it hadn't settled or hadn't been run for. Of the 33 in hosts other than Ge it missed 2, and was off by 9%, against that guess's 24%."}, "notes": ["Charges from +2 to −2 were calculated, in a supercell of 54 atoms whose images lie 13.8 Å apart. There, at one mean-value k-point, away from Γ, VASP relaxed 15 defect structures with PBEsol, and then, with r²SCAN+rVV10, the best at each charge that the defect held. A relaxation stops, often at its first step in the second functional, once it is predicted to gain under 4 meV more in the first or 8 meV in the second, and that gain is counted. One that runs out of steps may have up to 50 meV left. The size correction (after Kumagai and Oba) uses a static permittivity of 10.5.", "An electron that might trap itself beside it wasn't sought. Only the nearest neighbours are listed, so longer bonds may be left out.", "The remaining notes are on the crystal's structure and ground state.", "Without spin–orbit coupling, a narrow gap in r²SCAN+rVV10 of a compound of Sb, Te, Hg or Tl can be too wide as well as too narrow.", "With spin–orbit coupling a gap in r²SCAN+rVV10 is usually too narrow, so it needn't be nearer the real one than the gap without."], "structure": {"cell": {"a": 6.52}, "sites": [["Cd", "4a", 0, 0, 0], ["Te", "4c", 0.25, 0.25, 0.25]], "relaxed_in": "r²SCAN+rVV10", "starting_structure": "a measured one from the Crystallography Open Database"}, "values": {"host_band_gap_eV": 1.57, "stable_charges": [0], "transition_levels": []}, "ground_state": {"method": "r²SCAN+rVV10", "program": "our DFT code", "energy_above_hull_meV_per_atom": 0, "magnetic_order": "none"}, "notes_on_the_results": {"notes": ["VASP then relaxed the perfect cell and two of the defect's structures in HSE06, on the same lattice but without dispersion forces. The perfect cell's atoms hardly moved. The valence-band top is the perfect cell's highest level, moved by r²SCAN's step from its k-point to the true top, and the gap of 1.6 eV is HSE06's by our DFT code. These values leave out spin–orbit coupling, which narrows the ground state's gap by 0.26 eV.", "With r²SCAN+rVV10, VASP also relaxed the states that are stable or nearly so in a larger supercell, of 128 atoms whose images lie 18.4 Å apart, and corrected them likewise. That changed their energies by −0.02 eV at 0. HSE06 wasn't run in that cell, and its energies at those charges are given the same changes.", "The defect is neutral at every Fermi level, with no level found in the gap. No positive state was found to be stable in the gap. No negative state was found to be stable in the gap.", "Counting from the valence-band top, the study from r²SCAN+rVV10's energies, in the same gap, has no level in the gap.", "At a charge of 0, it has 4 Cd at 2.70 Å, where Te had 4 Cd at 2.82 Å.", "The defect's own relaxation in HSE06 gained 0.01 eV at +2 and 0.00 eV at 0."]}, "run_times": {"this_property": ["Our DFT code, r²SCAN single point, 2 runs (2 atoms): 2 s (5×5×5 k-mesh) and 3 s (8×8×8 k-mesh) on 4 vCPUs (Intel Xeon 6975P-C).", "Our DFT code, r²SCAN single point with band energies, 3 runs (2 atoms): from 3 s (7×7×7 k-mesh, bands at 4 k-points) to 5 s (5×5×5 k-mesh, bands at 2 k-points) on 4 vCPUs, summing to 12 s.", "Our DFT code, HSE06 single point (2 atoms, 6×6×6 k-mesh): 4 s on 16 vCPUs (AMD EPYC).", "Our DFT code, r²SCAN DFPT Γ-point phonons, permittivity and Born charges with their ground state (2 atoms, 7×7×7 k-mesh, 10×10×10 k-mesh for the density and further k-points of its own for the field's response): 36 s on 4 vCPUs (AMD EPYC).", "pydefect, finite-size charge corrections, 15 runs: 2 s each on 4 vCPUs, summing to 30 s.", "Its runs, timed or not, include those on the perfect crystal, and the semilocal search for the defect's structures."]}}